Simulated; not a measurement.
{"formula": "CaCoSn3", "space_group": "I4mm", "property": "relaxed structure and formation energy", "method": {"name": "r²SCAN", "program": "dft", "known_error": "On alloys and other crystals with few anions or none in our tests, it missed measured formation enthalpies by 0.05 eV per atom and volumes by 1.5% on average. Its competing phases and elements may have used any of our builds. Put on one zero, their energies agreed within 0.13 meV per atom in nine of ten, but about one magnetic run in fifty ended in another state."}, "notes": ["A learned potential took the relaxation's first steps, and DFT finished it. No distortion of lower symmetry was looked for, except any that an order of spins or orbitals brings, so the crystal may be unstable against one.", "The values with spin–orbit coupling rest on a further run, with no atom moved. All the others leave it out.", "The hull is built from a list of measured and predicted phases of these elements, in the same method. Most of those were relaxed by a learned potential and then loosely by DFT, which in a few left the potential's cell as it was.", "In our tests the cohesive energies of 22 transition metals missed by 0.4 eV per atom on average, and a compound carries its elements' errors in proportion.", "The states at the Fermi level are averaged over about 0.1 eV.", "A label such as Sn1 counts that element's sites, in the structure's order.", "The formation energy is relative to fcc Ca, ferromagnetic fcc Co (lower in r²SCAN than its usual form) and grey Sn.", "Our list of phases has no other structure of this formula, so none was compared.", "r²SCAN puts the magnetic metals Cr, Fe and Co too low in energy beside many of their compounds, so one that has been made can seem unstable, most of all where that element is among its competing phases. In our tests, the formation energies of CoSb, Co₂P, Zr₂Co, HfCo₂, FeGe, FeSi and Cr₃Si lay about 0.1 to 0.2 eV per atom above measured ones, but those of Pt's alloys with Cr or Fe (CrPt₃, FePt, FePt₃ and Fe₃Pt) lay about as far below. r²SCAN puts grey tin, the reference for Sn, about 0.1 eV per atom too far below white tin, the metal (against the real difference in Mehl et al., arXiv:2010.07168). So a metal's formation energy can be about 0.1 eV too high for each Sn atom, as our fit to measured intermetallics also finds, with a wide scatter. That changes its energy above the hull only where elemental Sn is a competing phase."], "values": {"formation_energy_eV_per_atom": -0.235, "energy_above_hull_meV_per_atom": 94, "cohesive_energy_eV_per_atom": 3.55, "band_gap_eV": 0.0, "states_at_fermi_level_per_eV_per_atom": 0.44, "unenhanced_sommerfeld_coefficient_mJ_per_K2_per_mol_of_atoms": 1.03, "density_g_per_cm3": 6.46, "volume_Å3_per_atom": 23.39, "magnetic_order": "none", "formation_energy_with_spin_orbit_eV_per_atom": -0.234, "band_gap_with_spin_orbit_eV": 0.0, "states_at_fermi_level_with_spin_orbit_per_eV_per_atom": 0.44, "dimensions_of_bonding": 3, "is_polar": true, "nearest_neighbours_Å": {"Co–Sn": 2.4, "Ca–Sn": 3.33}, "neighbours": {"Ca": "12 Sn (4 at 3.33, 4 at 3.55 and 4 at 3.59 Å) and 1 Co at 3.61 Å", "Co": "5 Sn (1 at 2.40 and 4 at 2.50 Å) and 1 Ca at 3.61 Å", "Sn1": "1 Co at 2.40 Å, 4 Sn at 3.13 Å and 4 Ca at 3.33 Å", "Sn2": "2 Co at 2.50 Å (136° apart), 6 Sn (2 at 3.13 and 4 at 3.28 Å) and 4 Ca (2 at 3.55 and 2 at 3.59 Å)"}, "lowest_mixture_of_other_formulas": [{"formula": "CaSn2", "space_group": "R-3m", "share_of_atoms": 0.6, "formation_energy_eV_per_atom": -0.548, "structure_is_by_analogy": true}, {"formula": "Co", "share_of_atoms": 0.2}, {"formula": "Sn", "share_of_atoms": 0.2}], "energy_above_that_mixture_meV_per_atom": 94}, "structure": {"cell": {"a": 4.642, "c": 10.855}, "sites": [["Ca", "2a", 0, 0, 0], ["Co", "2a", 0, 0, 0.3327], ["Sn", "2a", 0, 0, 0.5542], ["Sn", "4b", 0, 0.5, 0.2474]], "relaxed_in": "r²SCAN", "before_relaxation": {"source": "a calculated one from the Open Quantum Materials Database", "space_group": "I4mm", "cell": {"a": 4.707, "c": 10.808}, "sites": [["Ca", "2a", 0, 0, 0], ["Co", "2a", 0, 0, 0.3394], ["Sn", "2a", 0, 0, 0.5636], ["Sn", "4b", 0, 0.5, 0.2533]]}}, "notes_on_the_results": {"notes": ["No lower state came from starting with parallel or opposed spins."]}, "run_times": {"relaxation_and_ground_state": ["The learned potential PET-OMat, first guess at the structure, which DFT may not use (5 atoms): 10 s on 4 vCPUs (Intel Xeon).", "r²SCAN single point, 8 runs: from 8 s (5 atoms, 256 k-points, light settings) to 45 s (10 atoms, 128 k-points, spin-polarised, light settings) on 4 vCPUs (Intel Xeon), summing to 2.8 min.", "r²SCAN single point (10 atoms, 128 k-points, spin-polarised, light settings): 7 s on 16 vCPUs (AMD EPYC).", "r²SCAN relaxation (5 atoms, 400 k-points, 5 steps): 28 s on 4 vCPUs (Intel Xeon).", "r²SCAN single point with band energies (5 atoms, 400 k-points, bands at 172 k-points): 40 s on 4 vCPUs (Intel Xeon).", "r²SCAN single point with density of states (5 atoms, 147 k-points, 1,176-point k-mesh for the density of states): 22 s on 4 vCPUs (Intel Xeon).", "r²SCAN+SOC single point with density of states (5 atoms, 147 k-points, 1,176-point k-mesh for the density of states): 7 s on 16 vCPUs (AMD EPYC).", "Together these used 21 vCPU-minutes."]}}